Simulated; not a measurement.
{"material": "amorphous SiO₂/largely crystalline HfO₂ with an oxide layer of 75% Nb and 25% Ac", "family": "dipole layers between amorphous silica and largely crystalline hafnia", "design": {"dopant": "Ac", "codopant": "Nb", "share": 75}, "added_cations_1e14_per_cm2": {"Ac": 1.81, "Nb": 5.44}, "method": "Learned potentials made this structure. NEP89 quenched the two films, and PET-MAD relaxed them, and then, with every mass set to 25 u, melted the middle of the stack at 5000 K, held it at 3200 K for 4.5 ps, cooled it to 1400 K in 9 ps and then to 100 K, and relaxed it. r²SCAN at 500 eV (PAW, Γ point, dipole correction) then relaxed it for up to 12 steps, towards 0.12 eV/Å. Atoms tagged 0 stayed where the potentials put them, and those tagged 2 moved as one body. The undoped stacks' and crystalline oxides' values were calculated beforehand in the DFT code, with the same PAW files. A threshold shift is the vacuum step of a blank, which is the same stack with a layer of HfO₂, less this stack's.", "check_against_measurements": "This method missed its check: for six elements, differences between mean shifts were 0.32 V off, where 0.25 was allowed and predicting no change gives 0.44. That supports a large change's direction, and not its size. The other quantities are unchecked. No measured shift was compared for Ac. No measured shift was compared for Nb.", "limits": "There is no silicon channel, gate metal or fixed charge, and the layer was put at the interface by hand. The potentials have no explicit long-range electrostatics. PET-MAD's energies favour large dipoles more than r²SCAN's do, so it probably exaggerates differences between layers. The slab's free faces can set its gap. The melt's height is fixed by an assumed volume for each oxide, which the added thickness mostly repeats.", "note": "This is one small glass. Its step scatters from glass to glass by 0.6 to 1.2 V, depending on the layer, so only the mean of many is a prediction. A state's shares are as the DFT code divides it among the atoms, and another division would give other shares.", "zero_of_the_shifts": "The blank only adds HfO₂ to HfO₂, which should shift nothing, yet its vacuum step lies 0.26 ± 0.05 V from that of the stack with no layer, for an unknown cause. So the zero of these shifts is unsure by about that much, and those from the blank were mostly more negative than the measured ones. This layer's mean shift is negative from the blank and positive from the stack with no layer, so the calculation doesn't show which way it moves a threshold.", "threshold_shift_of_all_cells_V": {"mean": -0.181, "standard_error": 0.074, "cells": 128, "mean_from_the_stack_with_no_layer": 0.084}, "r2SCAN": {"vacuum_step_hafnia_less_silica_eV": -2.87, "slab_gap_eV": 2.277, "highest_filled_state_shares": {"O": 0.96, "Si": 0.03, "Hf": 0.0, "Nb": 0.01, "Ac": 0.01}, "lowest_empty_state_shares": {"O": 0.31, "Si": 0.0, "Hf": 0.03, "Nb": 0.66, "Ac": 0.0}, "threshold_shift_V": 1.641, "largest_force_left_eV_per_angstrom": 0.119, "dopants": {"Ac": {"effective_coordination_number": 4.96, "oxygen_bond_angstrom": 2.496, "share_of_its_oxygens_on_Si": 0.3, "share_of_its_oxygens_on_Hf": 0.4}, "Nb": {"effective_coordination_number": 4.9, "oxygen_bond_angstrom": 1.939, "share_of_its_oxygens_on_Si": 0.15, "share_of_its_oxygens_on_Hf": 0.62}}, "Si_O_Si_bridges": 43, "oxygens_on_one_Si": 10, "O_O_bonds": 0}, "structure_from_the_learned_potentials": {"cell_angstrom": [10.5, 10.5, 30.0], "elements": "O Si O O Si Si O O O O O Si O Si O Si O O Si O O O O Si Si O Si O Si O Si O O O Si Si O O Si O O O Si O Si O Si Si Si O O O Si Si O O O Si O O O O O O O Si O O O O O O O O O Hf Hf O O O O O O O O Hf O O O O O O O Hf O O O O O O Hf Hf O O O O Hf O Hf Hf O O O Hf Hf O O O O Hf O O O Hf O Hf O O O Hf Hf Hf O Hf O Hf O Hf Hf Hf Hf O O Hf Nb O O O O O O Ac O O Ac O O Nb Nb O O O O O Nb O O O Nb Nb", "tags": "10000011001001100010110110111100101010111001000100110000111000100000101021221112222212211222121221111221111112211112122111212222222222111122111111111111111111111111111111", "positions_angstrom": [[8.403, 9.361, 9.696], [5.124, 1.172, 6.302], [5.323, 3.706, 8.64], [8.865, 1.651, 6.005], [7.66, 2.62, 6.524], [10.136, 1.412, 6.975], [7.785, 0.778, 12.248], [3.885, 0.483, 10.537], [8.237, 4.099, 6.271], [4.528, 6.225, 8.646], [6.467, 5.693, 17.277], [8.641, 9.618, 8.132], [7.549, 8.554, 5.28], [2.589, 0.79, 11.542], [2.686, 2.407, 11.843], [0.167, 6.698, 8.666], [8.772, 8.165, 7.43], [3.753, 8.69, 9.107], [2.974, 10.077, 9.492], [9.89, 0.076, 7.853], [9.684, 4.276, 10.105], [9.08, 7.061, 14.683], [0.75, 8.021, 7.87], [7.27, 1.651, 16.018], [0.626, 0.218, 13.618], [2.434, 0.303, 8.166], [7.251, 8.661, 10.638], [8.017, 7.97, 11.868], [2.204, 3.622, 10.879], [3.367, 4.372, 10.072], [5.025, 7.752, 8.69], [9.002, 6.321, 5.461], [6.222, 1.832, 10.368], [10.246, 2.674, 8.004], [9.007, 1.823, 12.094], [6.013, 2.256, 8.837], [1.727, 8.66, 17.133], [3.163, 4.462, 7.242], [10.238, 2.84, 9.609], [1.27, 4.74, 11.61], [6.153, 9.744, 11.106], [3.552, 1.296, 5.922], [1.809, 5.321, 6.94], [5.194, 1.045, 12.776], [9.44, 5.14, 6.49], [1.423, 5.681, 8.493], [2.34, 0.419, 6.556], [10.329, 5.353, 11.127], [8.935, 7.883, 5.821], [7.305, 10.165, 7.407], [10.316, 1.5, 13.031], [6.339, 2.686, 15.167], [4.047, 4.688, 8.634], [1.264, 8.144, 6.321], [5.156, 1.198, 7.94], [0.493, 4.634, 6.22], [6.298, 7.718, 9.701], [6.283, 0.766, 11.606], [9.481, 1.749, 10.519], [9.471, 5.82, 7.967], [0.996, 1.225, 6.15], [10.416, 8.448, 5.417], [9.389, 5.719, 12.372], [2.024, 6.709, 6.074], [6.22, 2.295, 5.812], [6.49, 9.203, 6.359], [7.465, 2.416, 8.128], [5.609, 8.139, 7.214], [10.427, 6.784, 10.264], [2.268, 9.375, 6.033], [1.332, 2.781, 9.823], [5.518, 10.246, 5.624], [4.479, 5.123, 24.67], [8.256, 8.59, 21.016], [6.963, 10.372, 22.902], [8.438, 3.372, 24.289], [9.506, 6.856, 20.587], [5.615, 8.569, 21.1], [9.023, 5.038, 17.589], [1.713, 3.369, 22.903], [4.481, 8.621, 24.666], [6.96, 3.373, 22.907], [9.686, 3.381, 22.702], [4.481, 1.622, 24.667], [5.406, 7.537, 18.867], [5.848, 5.123, 23.197], [4.438, 10.374, 22.71], [6.806, 0.241, 15.35], [10.264, 4.346, 15.355], [1.713, 6.869, 22.906], [2.039, 1.617, 24.717], [9.733, 1.624, 24.655], [6.661, 1.524, 17.536], [0.6, 5.119, 23.188], [3.063, 8.622, 20.513], [7.293, 8.623, 24.718], [2.038, 5.117, 24.718], [0.306, 1.594, 21.036], [3.064, 1.566, 20.842], [5.562, 1.686, 20.979], [1.667, 1.646, 19.376], [0.603, 8.618, 23.186], [4.435, 6.874, 22.711], [5.52, 5.253, 21.009], [0.283, 5.119, 21.044], [4.276, 4.502, 17.219], [5.046, 0.894, 14.714], [3.674, 1.799, 16.038], [2.413, 10.48, 16.444], [0.603, 1.618, 23.186], [7.294, 1.621, 24.717], [8.37, 3.009, 18.796], [3.03, 5.166, 20.872], [9.512, 10.32, 20.601], [4.36, 3.5, 20.585], [2.039, 8.62, 24.717], [8.336, 5.032, 20.486], [6.962, 6.872, 22.907], [1.716, 10.37, 22.9], [1.631, 5.088, 19.394], [0.402, 10.396, 19.12], [8.789, 2.184, 16.098], [9.732, 5.124, 24.663], [9.455, 3.287, 20.629], [9.733, 8.62, 24.658], [8.439, 6.87, 24.29], [4.433, 3.377, 22.712], [9.686, 6.873, 22.701], [7.291, 5.122, 24.72], [3.184, 3.368, 24.296], [8.439, 10.37, 24.287], [5.85, 1.621, 23.195], [9.689, 10.373, 22.701], [3.186, 10.368, 24.293], [8.251, 1.547, 20.778], [10.146, 3.344, 17.035], [2.94, 3.337, 19.074], [4.266, 6.851, 20.596], [3.185, 6.868, 24.296], [5.851, 8.622, 23.195], [4.151, 10.393, 20.552], [1.374, 2.039, 17.213], [0.352, 3.358, 19.182], [1.553, 8.693, 19.106], [7.55, 4.957, 18.642], [2.902, 0.06, 18.697], [0.483, 6.875, 19.143], [8.457, 3.236, 12.567], [0.889, 7.174, 13.251], [2.15, 0.206, 12.985], [7.951, 7.027, 19.107], [1.261, 6.439, 15.408], [0.277, 8.617, 20.989], [1.426, 4.723, 17.347], [8.188, 4.588, 14.298], [1.694, 10.265, 10.529], [0.922, 0.21, 15.198], [6.846, 1.644, 19.37], [2.863, 3.46, 16.556], [3.88, 6.98, 15.931], [2.599, 4.29, 15.022], [10.14, 9.496, 13.24], [3.132, 6.517, 18.752], [8.114, 10.12, 19.05], [4.604, 6.344, 17.392], [3.877, 9.897, 15.33], [6.016, 3.46, 19.258], [5.734, 10.35, 19.308], [9.612, 7.678, 13.054], [6.945, 8.678, 19.604]]}, "structure_after_r2SCAN": {"cell_angstrom": [10.5, 10.5, 30.0], "elements": "O Si O O Si Si O O O O O Si O Si O Si O O Si O O O O Si Si O Si O Si O Si O O O Si Si O O Si O O O Si O Si O Si Si Si O O O Si Si O O O Si O O O O O O O Si O O O O O O O O O Hf Hf O O O O O O O O Hf O O O O O O O Hf O O O O O O Hf Hf O O O O Hf O Hf Hf O O O Hf Hf O O O O Hf O O O Hf O Hf O O O Hf Hf Hf O Hf O Hf O Hf Hf Hf Hf O O Hf Nb O O O O O O Ac O O Ac O O Nb Nb O O O O O Nb O O O Nb Nb", "tags": "10000011001001100010110110111100101010111001000100110000111000100000101021221112222212211222121221111221111112211112122111212222222222111122111111111111111111111111111111", "positions_angstrom": [[8.387, 9.398, 9.7], [5.124, 1.172, 6.302], [5.323, 3.706, 8.64], [8.865, 1.651, 6.005], [7.66, 2.62, 6.524], [10.136, 1.412, 6.975], [7.829, 0.84, 12.276], [3.892, 0.491, 10.542], [8.237, 4.099, 6.271], [4.528, 6.225, 8.646], [6.524, 6.107, 17.368], [8.641, 9.618, 8.132], [7.549, 8.554, 5.28], [2.592, 0.801, 11.526], [2.688, 2.419, 11.84], [0.167, 6.698, 8.666], [8.772, 8.165, 7.43], [3.753, 8.69, 9.107], [2.979, 10.078, 9.49], [9.89, 0.076, 7.853], [9.7, 4.312, 10.108], [9.229, 7.228, 14.64], [0.75, 8.021, 7.87], [7.276, 1.998, 16.116], [0.66, 0.373, 13.633], [2.434, 0.303, 8.166], [7.239, 8.708, 10.64], [8.036, 8.038, 11.868], [2.205, 3.636, 10.875], [3.374, 4.38, 10.077], [5.025, 7.752, 8.69], [9.002, 6.321, 5.461], [6.236, 1.855, 10.378], [10.246, 2.674, 8.004], [9.026, 1.91, 12.088], [6.013, 2.256, 8.837], [1.78, 9.072, 17.233], [3.163, 4.462, 7.242], [10.238, 2.871, 9.598], [1.271, 4.752, 11.61], [6.169, 9.791, 11.177], [3.552, 1.296, 5.922], [1.809, 5.321, 6.94], [5.269, 1.167, 12.825], [9.44, 5.14, 6.49], [1.423, 5.681, 8.493], [2.34, 0.419, 6.556], [10.343, 5.391, 11.126], [8.935, 7.883, 5.821], [7.305, 10.165, 7.407], [10.375, 1.629, 12.982], [6.351, 2.975, 15.194], [4.047, 4.688, 8.634], [1.264, 8.144, 6.321], [5.156, 1.198, 7.94], [0.493, 4.634, 6.22], [6.275, 7.759, 9.733], [6.327, 0.822, 11.636], [9.464, 1.796, 10.512], [9.471, 5.82, 7.967], [0.996, 1.225, 6.15], [10.416, 8.448, 5.417], [9.425, 5.816, 12.369], [2.024, 6.709, 6.074], [6.22, 2.295, 5.812], [6.49, 9.203, 6.359], [7.465, 2.416, 8.128], [5.609, 8.139, 7.214], [10.446, 6.817, 10.263], [2.268, 9.375, 6.033], [1.33, 2.796, 9.826], [5.518, 10.246, 5.624], [4.465, 5.55, 24.744], [8.263, 9.024, 21.099], [6.95, 10.799, 22.976], [8.424, 3.8, 24.363], [9.536, 7.277, 20.649], [5.638, 8.984, 21.174], [9.084, 5.392, 17.685], [1.7, 3.796, 22.977], [4.467, 9.048, 24.74], [6.947, 3.8, 22.98], [9.672, 3.808, 22.776], [4.468, 2.049, 24.741], [5.459, 7.94, 18.947], [5.835, 5.55, 23.271], [4.425, 10.801, 22.784], [6.842, 0.549, 15.525], [10.317, 4.638, 15.39], [1.7, 7.296, 22.98], [2.025, 2.044, 24.791], [9.72, 2.051, 24.729], [6.631, 1.974, 17.629], [0.586, 5.547, 23.262], [3.091, 9.022, 20.587], [7.279, 9.05, 24.792], [2.024, 5.544, 24.792], [0.322, 2.022, 21.112], [3.079, 2.001, 20.926], [5.571, 2.093, 21.052], [1.694, 2.062, 19.448], [0.589, 9.045, 23.26], [4.421, 7.302, 22.785], [5.539, 5.679, 21.099], [0.305, 5.534, 21.114], [4.347, 4.891, 17.261], [5.108, 1.171, 14.764], [3.722, 2.146, 16.075], [2.44, 10.874, 16.494], [0.59, 2.046, 23.259], [7.28, 2.048, 24.79], [8.389, 3.396, 18.916], [3.045, 5.571, 20.926], [9.52, 10.753, 20.667], [4.371, 3.915, 20.646], [2.025, 9.047, 24.791], [8.366, 5.455, 20.563], [6.949, 7.299, 22.981], [1.702, 10.797, 22.974], [1.657, 5.502, 19.424], [0.42, 10.82, 19.201], [8.781, 2.562, 16.205], [9.718, 5.552, 24.736], [9.485, 3.709, 20.691], [9.72, 9.048, 24.732], [8.426, 7.298, 24.364], [4.42, 3.805, 22.786], [9.672, 7.3, 22.775], [7.278, 5.549, 24.794], [3.17, 3.795, 24.37], [8.426, 10.798, 24.361], [5.837, 2.049, 23.269], [9.675, 10.8, 22.775], [3.172, 10.795, 24.367], [8.26, 1.967, 20.897], [10.203, 3.719, 17.061], [2.988, 3.736, 19.121], [4.294, 7.261, 20.645], [3.172, 7.295, 24.37], [5.838, 9.05, 23.269], [4.159, 10.814, 20.609], [1.429, 2.398, 17.286], [0.39, 3.768, 19.25], [1.58, 9.117, 19.179], [7.598, 5.366, 18.713], [2.935, 0.471, 18.81], [0.526, 7.292, 19.23], [8.459, 3.313, 12.568], [0.962, 7.343, 13.127], [2.168, 0.235, 12.988], [8.017, 7.464, 19.184], [1.282, 6.746, 15.358], [0.284, 9.045, 21.073], [1.479, 5.095, 17.388], [8.182, 4.766, 14.227], [1.695, 10.273, 10.532], [0.979, 0.526, 15.212], [6.874, 2.056, 19.461], [2.94, 3.809, 16.618], [3.957, 7.341, 15.962], [2.683, 4.596, 15.074], [10.158, 9.64, 13.355], [3.187, 6.906, 18.812], [8.127, 10.574, 19.136], [4.648, 6.736, 17.44], [3.913, 10.232, 15.433], [6.051, 3.889, 19.37], [5.745, 10.759, 19.384], [9.684, 7.826, 12.984], [6.965, 9.097, 19.677]]}, "run_times": ["melt and quench of 2 cells with the learned potential PET-MAD, 64 runs (170 atoms): 3,037 to 6,193 s each on 4 vCPUs (AMD EPYC, Intel Xeon).", "r²SCAN relaxation, 128 runs (170 atoms): 350 to 2,711 s each on 16 vCPUs (AMD EPYC, Intel Xeon).", "HSE06 single point, 4 runs (170 atoms): 1,071 to 3,193 s each on 16 vCPUs (AMD EPYC, Intel Xeon)."]}